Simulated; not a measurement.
{"formula": "CoSc2SnO6", "space_group": "R3", "property": "effective masses", "method": {"name": "r²SCAN+U without spin–orbit coupling or phonons, as the bare bands' conductivity masses, averaged over each edge's carriers at 300 K", "program": "The DFT code and BoltzTraP2 26.3.1"}, "notes": ["A carrier's mass is the harmonic mean over directions.", "The distance to the next band is the least at one k-point, among the states within 0.1 eV of the edge.", "The moments are held in their order, which a real crystal may have lost at 300 K. Another order, even of nearly the same energy, can halve or double a heavy mass.", "Values are capped at 50 mₑ. A heavier mass is only rough, and the interpolation's noise can make it far too light.", "These masses can depend strongly on the U, and with the same U two codes differed by a quarter in one of our tests. Real carriers in such a crystal may hop as small polarons, which are left out.", "The remaining notes are on the crystal's structure and ground state.", "In our tests on oxides, the gap in r²SCAN with a U missed measured ones by 0.5 eV on average, and was about as often too wide as too narrow.", "r²SCAN+U can choose the wrong magnetic order, or give one to a crystal that really has none."], "caution": "Some of these results are doubtful; see the notes after them.", "values": {"electron_mass_mₑ": 0.6, "electron_masses_by_direction_mₑ": {"in the ab plane": 0.57, "along c": 0.68}, "electron_density_of_states_mass_mₑ": 0.57, "effective_density_of_conduction_states_at_300_K_per_cm3": 1.1e+19, "distance_to_the_next_conduction_band_of_its_spin_eV": 0.22, "hole_mass_mₑ": 40, "hole_masses_by_direction_mₑ": {"in the ab plane": "over 50", "along c": 28}, "hole_density_of_states_mass_mₑ": 32, "effective_density_of_valence_states_at_300_K_per_cm3": 4.5e+21, "distance_to_the_next_valence_band_of_its_spin_eV": 0.0}, "structure": {"cell": {"a": 5.306, "c": 14.249}, "sites": [["Co", "3a", 0, 0, 0], ["Sc", "3a", 0, 0, 0.2145], ["Sc", "3a", 0, 0, 0.7143], ["Sn", "3a", 0, 0, 0.5064], ["O", "9b", 0.0072, 0.3091, 0.1094], ["O", "9b", 0.0387, 0.6692, 0.274]], "relaxed_in": "r²SCAN+U (U = 2.3 eV on Co)", "starting_structure": "a calculated one from the Alexandria database"}, "ground_state": {"method": "r²SCAN+U", "program": "dft", "energy_above_hull_meV_per_atom": 44, "magnetic_order": "antiferromagnetic"}, "notes_on_the_results": {"notes": ["Holes: 52 mₑ in the ab plane and 27.5 along c, with a harmonic mean of 39.9. Their density-of-states mass, with all bands and valleys, is 31.7 mₑ. At the edge's own wavevector, the next band of its spin lies 0.14 eV lower. Among the states within 0.1 eV of the edge, that vertical distance falls to zero.", "The magnetic cell is twice as large as the crystal's primitive cell. That folds the bands, so the next band can be the same one, brought from another wavevector."], "on_the_method": {"known_error": "We have no test on magnets or on bands as narrow as its holes', whose masses depend strongly on the functional and the U, and whose real carriers often hop as small polarons."}}, "run_times": {"this_property": ["r²SCAN+U single point with band energies, 6 runs (20 atoms, 196 k-points, spin-polarised): from 18 s (bands at 1 k-point) to 1.7 min (bands at 320 k-points) on 16 vCPUs (AMD EPYC), summing to 4.7 min.", "BoltzTraP2, band interpolation and Boltzmann transport (20 atoms, 12 bands, 137 irreducible k-points): 8 s on 4 vCPUs (AMD EPYC).", "Together these used 76 vCPU-minutes."]}}